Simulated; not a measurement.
{"step": "a step that breaks Si5–H255 and Si15–H255 and forms Si5–Si15 and N247–H255, which the search gave in place of N–H + H in a bond of the channel → bare N + H₂, in a cell of charge +1", "site": "a dangling bond on N, backed by two Si", "place": "0.0 Å into the Si from interface 2, Si(001) under Si₃N₄", "stack": "Si₃N₄ on Si(001)", "model": "The clean cell has 253 atoms and is 11.5 × 11.5 Å in the plane. It repeats 19 Å of Si and 10 Å of amorphous Si₃N₄, with no vacuum. In the plane the Si has r²SCAN's lattice constant (a = 5.444 Å). The film is one small network of about 2.9 g/cm³, which stands in for the glass. 12% of its atoms are H, which its band edges and permittivity leave out. The channel's atoms with one, two and three bonds to N number 1, 6 and 2 at interface 1, and 2, 5 and 3 at interface 2. The cell has one twofold N atom and one fourfold N atom. The cell is one of 48 networks that were annealed by switching bonds under a model of springs, with 18 H atoms on chosen sorts of site. The learned potential PET-MAD relaxed the lowest, and r²SCAN chose among eight for a low energy, a clean gap, a small field in the channel and a usual density. The cell was aged until 47 anneals and pushes with PET-MAD proposed nothing that r²SCAN put 0.01 eV lower. r²SCAN then relaxed its atoms and its period. A real interface has many local structures, and this is only one.", "method": "Plane-wave PAW DFT in our DFT code, with waves that fade out about a cutoff of 510 eV and end at 561, the one k-point (¼, ¼, ¼) and 0.01 eV of Gaussian smearing. A model of springs sketched routes for this step, with its possible partners and the sides from which they meet. PET-MAD and another learned potential followed those, and proposed 5 routes. The meta-GGA r²SCAN took a single point at each one's top, and relaxed the ends of each, with all atoms free in a fixed lattice. It ran a climbing-image nudged elastic band of five inner images on 1 of them. The screened hybrid HSE06 then relaxed that route's ends and band again. The values in the double range-separated hybrid HISS are single points on HSE06's structures. A charge's periodic images are removed by this study's own solution of Komsa and Pasquarello's model for layered dielectrics. A band edge is the bulk's in the same functional, lined up by the potential in its layer. Every functional's start, top and end were solved with a search for lower electronic states. This is one step at one site of one model, and another mechanism can be lower. The energies have no vibrations, tunnelling or temperature.", "known_errors": "Against 10 measured activation energies of H₂'s reaction with dangling bonds and of the H's loss, with zero-point terms, HSE06 was 0.35 eV off on average (16% of their size). That missed our marks, but beat predicting no change between like cases. The others' mean misses were: HISS 0.36 eV (17%), r²SCAN 0.39 eV (18%). At the Si and Ge of a channel, its barriers counted from H₂ in the gas were on average 0.33 eV too low (21%), and its energies to free an H atom 0.48 eV too high (18%). Some of the measured barriers count from H₂ dissolved in the oxide, which could move that first error by 0.1 eV (6%) either way. Those are all in Si, SiGe, SiC or SiO₂, and no other material's, passivant's or step's energy was checked. This stack's HSE06 barrier for holes from Si into amorphous Si₃N₄, as a mean over its interfaces, is 0.43 eV (23%) under the median of 5 laboratories' measurements. This stack's HSE06 barrier for electrons from the valence edge of Si into amorphous Si₃N₄, as a mean over its interfaces, is 0.20 eV (6%) under one laboratory's measurement. At the nitride's K centre (a dangling bond on Si with three N behind it), HSE06 had the neutral's spin on that Si, as measured, at 6 of 6 sites, and the measured negative U at 2 of 6 sites (with no value at 1). The mean of its two levels was 1.22 eV too low (27% of the gap). This is no independent check. In 162 cases drawn at random, a wider search from another seed found a top over 0.1 eV lower in r²SCAN for 11, by up to 1.05 eV (65% of its barrier). In 124 cases, VASP's r²SCAN barrier on the same structures differed by 0.01 eV on average (0.9%). A site alone was relaxed once from the clean stack's structure, with no search for lower forms. ", "notes": ["The path was begun for the named step, so a more direct one between these ends can be much lower.", "In HSE06 and r²SCAN the step between the relaxed ends differs from its name, as N125–H254 is bonded at both ends and H254–H255 is parted at both ends.", "In r²SCAN another route's start, with the reactants placed otherwise, lies 0.29 eV under this one's, so the barrier from there is that much higher."], "conventions": "The reaction energy is the end's less the start's. Each is this route's own local minimum, with the reactants or the products side by side, and their lowest form can lie well under it. Atoms keep their numbers in the clean stack, but for added ones and the site's own H, which follow those, and z runs across the layers. Each near atom is given in one periodic image, so a bond may cross the cell's edge. An IAO charge is an atom's charge in our DFT code's intrinsic atomic orbitals. This thin cell's gap is wider than the bulk's, so it can hold a carrier on atoms that it would leave in a thick layer.", "bonds_in_HSE06": {"broken": ["Si5–H255", "Si15–H255"], "formed": ["Si5–Si15", "N247–H255"]}, "barrier_eV": {"HSE06": 0.53, "HISS": 0.68, "r²SCAN": 0.49}, "reverse_barrier_eV": {"HSE06": 2.3, "HISS": 2.53, "r²SCAN": 2.14}, "reaction_energy_eV": {"HSE06": -1.78, "HISS": -1.85, "r²SCAN": -1.65}, "eV over the neutral dangling bond alone, H₂ in the gas and a hole at the valence edge of Si": {"start": {"HSE06": -2.12, "HISS": -2.61, "r²SCAN": -1.52}, "top": {"HSE06": -1.59, "HISS": -1.93, "r²SCAN": -1.03}, "end": {"HSE06": -3.89, "HISS": -4.46, "r²SCAN": -3.17}}, "agreement_of_the_functionals": {"spread_of_the_barrier": "0.19 eV, or 36% of HSE06's barrier", "all_give_the_reaction_energy_one_sign": true}, "paths": {"HSE06": {"distance_along_it_angstrom": [0.0, 0.55, 1.09, 1.76, 2.42, 3.01, 3.7], "uncorrected_energy_eV": [0.0, 0.15, 0.52, -1.07, -1.49, -1.67, -1.79], "lengths_angstrom": {"Si5–Si15": [3.0, 2.8, 2.59, 2.46, 2.41, 2.4, 2.39], "Si5–H255": [1.63, 1.68, 1.86, 2.31, 2.72, 3.01, 3.34], "Si15–H255": [1.63, 1.66, 1.88, 2.43, 2.76, 2.95, 3.24], "N247–H255": [2.88, 2.42, 1.78, 1.05, 1.02, 1.02, 1.02], "H254–H255": [2.49, 2.29, 2.06, 1.91, 1.91, 2.07, 2.38]}}, "r²SCAN": {"distance_along_it_angstrom": [0.0, 0.5, 1.11, 1.76, 2.34, 3.04, 3.67], "uncorrected_energy_eV": [0.0, 0.11, 0.49, -0.92, -1.33, -1.56, -1.66], "lengths_angstrom": {"Si5–Si15": [3.0, 2.82, 2.57, 2.45, 2.41, 2.4, 2.39], "Si5–H255": [1.63, 1.67, 1.86, 2.29, 2.67, 3.04, 3.33], "Si15–H255": [1.63, 1.65, 1.88, 2.42, 2.72, 2.97, 3.22], "N247–H255": [2.9, 2.51, 1.8, 1.06, 1.03, 1.02, 1.02], "H254–H255": [2.49, 2.32, 2.05, 1.93, 1.92, 2.07, 2.37]}}}, "hydrogen's_vibrations_in_r²SCAN": {"moving_atoms_with_all_others_held": ["H255"], "harmonic_modes_per_cm": {"start": [624, 1006, 1732], "top": ["903i", 904, 1113], "end": [583, 1167, 3251]}, "zero_point_energy_to_add_eV": {"barrier": {"H": -0.083, "D": -0.059}, "reverse_barrier": {"H": -0.185, "D": -0.131}, "reaction_energy": {"H": 0.102, "D": 0.072}}}, "rates": {"about": "Estimates as (kT/h) exp(−barrier/kT), with any zero-point term above, and with no entropy or tunnelling. They are for atoms that already lie as at that end, so the supply of a reactant isn't in them. A barrier under 0.15 eV has none, nor has a path with no top between its ends, or an end that is held or that lies over a dip. The isotope ratio is from the harmonic partition functions of the modes above. An error of 0.1 eV is a factor of 18 at 125 °C, and of 6 at 400 °C.", "forward at 125 °C": {"log10_per_second": {"HSE06": 7.3, "HISS": 5.4, "r²SCAN": 7.8}, "spread_in_decades": 2.4, "rate_over_that_with_D_for_every_moving_H": 2.2}, "forward at 400 °C": {"log10_per_second": {"HSE06": 9.8, "HISS": 8.7, "r²SCAN": 10.1}, "spread_in_decades": 1.4, "rate_over_that_with_D_for_every_moving_H": 1.7}, "reverse at 125 °C": {"log10_per_second": {"HSE06": -13.9, "HISS": -16.8, "r²SCAN": -11.8}, "spread_in_decades": 5.0, "rate_over_that_with_D_for_every_moving_H": 5.1}, "reverse at 400 °C": {"log10_per_second": {"HSE06": -2.7, "HISS": -4.4, "r²SCAN": -1.5}, "spread_in_decades": 2.9, "rate_over_that_with_D_for_every_moving_H": 2.7}}, "electrons_in_HSE06": {"gap of Si, eV": 1.13, "start": {"iao_charges": {"H254": 0.31, "H255": -0.13, "N125": -1.01, "Si5": 1.03, "Si15": 0.16}}, "top": {"iao_charges": {"H254": 0.3, "H255": 0.07, "N125": -1.01, "Si5": 0.9, "Si15": 0.01}}, "end": {"iao_charges": {"H254": 0.31, "H255": 0.3, "N125": -1.03, "Si5": 0.81, "Si15": -0.11}}}, "ends_in_HSE06": {"start": [{"atom": "H254", "bonds_angstrom": {"N125": 1.026}}, {"atom": "H255", "bonds_angstrom": {"Si15": 1.632, "Si5": 1.634}, "bond_angles_degrees": [133.4]}, {"atom": "N125", "bonds_angstrom": {"H254": 1.026, "Si195": 1.71, "Si6": 1.714}, "bond_angles_degrees": [113.6, 117.4, 124.0]}, {"atom": "Si5", "bonds_angstrom": {"H255": 1.634, "N220": 1.7, "N223": 1.702, "Si12": 2.274}, "bond_angles_degrees": [103.2, 104.2, 104.4, 106.2, 108.5, 128.1]}, {"atom": "Si15", "bonds_angstrom": {"H255": 1.632, "Si25": 2.337, "Si6": 2.34, "Si27": 2.345}, "bond_angles_degrees": [92.8, 99.0, 110.9, 115.0, 116.4, 119.7]}], "end": [{"atom": "H254", "bonds_angstrom": {"N125": 1.018}}, {"atom": "H255", "bonds_angstrom": {"N247": 1.02}}, {"atom": "N125", "bonds_angstrom": {"H254": 1.018, "Si195": 1.72, "Si6": 1.744}, "bond_angles_degrees": [112.7, 115.1, 122.5]}, {"atom": "Si5", "bonds_angstrom": {"N220": 1.742, "N223": 1.769, "Si12": 2.304, "Si15": 2.39}, "bond_angles_degrees": [97.7, 100.3, 100.6, 109.1, 120.5, 130.6]}, {"atom": "Si15", "bonds_angstrom": {"Si6": 2.354, "Si27": 2.36, "Si25": 2.368, "Si5": 2.39}, "bond_angles_degrees": [101.1, 104.1, 109.9, 111.0, 112.5, 117.1]}]}, "near_atoms_in_HSE06_angstrom": {"start": {"H255": [-0.59, -0.03, 0.58], "N247": [1.49, -0.15, -1.42], "Si5": [-1.37, -1.39, 0.11], "Si15": [-0.97, 1.19, 1.59], "H254": [0.24, 1.53, -1.18], "N223": [-0.4, -2.02, -1.14], "Si185": [0.5, -1.08, -2.34], "Si9": [2.75, -0.58, -0.4], "N125": [-0.08, 2.5, -1.13], "N220": [-2.78, -0.79, -0.63], "Si27": [1.15, 1.18, 2.59], "Si6": [-1.31, 2.88, 0.0], "N203": [-0.92, -0.44, -3.17], "Si18": [3.02, 1.35, 1.0], "Si188": [-2.46, -0.8, -2.38], "Si12": [-1.22, -2.93, 1.78], "H124": [2.74, 1.79, -1.73], "Si157": [-0.37, -3.71, -1.22], "Si25": [-2.88, 0.89, 2.91], "Si195": [1.08, 3.63, -1.68], "N244": [-2.91, 2.95, -0.74], "Si4": [-4.41, -1.04, 0.03], "Si7": [2.98, 3.53, -0.23], "Si123": [2.81, 2.27, -3.11], "N198": [-2.27, 2.69, -3.57], "N202": [1.61, 3.43, -3.34], "Si169": [-3.06, 3.63, -2.3], "N135": [0.28, 5.12, -1.66]}, "top, those over 0.1 Å from the start": {"H255": [0.0, 0.0, 0.0], "N247": [1.3, -0.16, -1.2], "Si5": [-1.34, -1.28, 0.14], "Si15": [-0.88, 0.96, 1.35], "H254": [0.2, 1.58, -1.31], "Si25": [-2.78, 0.85, 2.82]}, "end, those over 0.1 Å from the start": {"H255": [1.1, 0.71, -1.12], "Si5": [-1.31, -1.18, 0.21], "Si15": [-0.96, 0.89, 1.36], "H254": [-0.6, 2.04, -2.11], "Si9": [2.84, -0.63, -0.33], "N125": [-0.19, 2.51, -1.31], "Si27": [1.07, 1.13, 2.53], "Si6": [-1.32, 2.76, -0.01]}}, "run_times": ["r²SCAN relaxation in our DFT code (253 atoms): 48 s on 16 vCPUs (AMD EPYC).", "r²SCAN single point with a search for lower states in our DFT code, 2 runs (252 to 253 atoms): 81 to 311 s each on 16 vCPUs (AMD EPYC, AMD EPYC 9755).", "sketches of the reaction's routes from a model of springs: 4 s on 2 vCPUs (Intel Xeon).", "searches for saddles and their ends with a learned potential, and not DFT (254 atoms): 77 s on one shared H100.", "r²SCAN single point in our DFT code, 5 runs (254 atoms): 35 to 103 s each on 16 vCPUs (AMD EPYC 9755, Intel Xeon, Intel Xeon 6975P-C).", "r²SCAN relaxation of a reaction's end in our DFT code, 11 runs (252 to 254 atoms): 72 to 291 s each on 16 vCPUs (AMD EPYC, AMD EPYC 9755, Intel Xeon).", "search of the reaction's routes with the learned potential PET-MAD (254 atoms): 897 s on 16 vCPUs (Intel Xeon).", "r²SCAN elastic band in our DFT code (254 atoms): 696 s on 16 vCPUs (Intel Xeon).", "r²SCAN single point with a search for lower states in our DFT code, 3 runs (254 atoms): 10 to 19 s each on one H100.", "HSE06 relaxation in our DFT code (253 atoms): 280 s on 16 vCPUs (AMD EPYC).", "HSE06 single point with a search for lower states in our DFT code (253 atoms): 389 s on 32 vCPUs (AMD EPYC).", "HSE06 relaxation of a reaction's end in our DFT code, 3 runs (252 to 254 atoms): 14 to 40 s each on one H100.", "HSE06 elastic band in our DFT code (254 atoms): 69 s on one H100.", "HSE06 single point with a search for lower states in our DFT code, 4 runs (252 to 254 atoms): 29 to 36 s each on one H100.", "HISS single point with a search for lower states in our DFT code, 4 runs (252 to 254 atoms): 44 to 73 s each on one H100.", "HISS single point with a search for lower states in our DFT code (253 atoms): 376 s on 32 vCPUs (AMD EPYC).", "r²SCAN displacements of hydrogen in our DFT code, 3 runs (254 atoms): 317 to 389 s each on 16 vCPUs (Intel Xeon)."]}